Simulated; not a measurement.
{"formula": "Y4CoSe2S", "space_group": "P2/m", "property": "relaxed structure and formation energy", "method": {"name": "r²SCAN", "program": "dft", "known_error": "On magnetic metals in our tests, it missed measured formation enthalpies by 0.08 eV per atom and volumes by 2% on average. Its competing phases and elements may have used any of our builds. Put on one zero, their energies agreed within 0.13 meV per atom in nine of ten, but about one magnetic run in fifty ended in another state."}, "notes": ["A learned potential took the relaxation's first steps, and DFT finished it. No distortion of lower symmetry was looked for, except any that an order of spins or orbitals brings, so the crystal may be unstable against one.", "The hull is built from a list of measured and predicted phases of these elements, in the same method. Most of those were relaxed by a learned potential and then loosely by DFT, which in a few left the potential's cell as it was.", "In our tests the cohesive energies of 22 transition metals missed by 0.4 eV per atom on average, and a compound carries its elements' errors in proportion.", "The states at the Fermi level are averaged over about 0.1 eV.", "A label such as Y1 counts that element's sites, in the structure's order.", "Our list of phases has no other structure of this formula, so none was compared.", "r²SCAN can give a metal moments that are too large, or that the real one lacks, and can choose the wrong order."], "caution": "Some of these results are doubtful; see the notes after them.", "structure": {"cell": {"a": 7.038, "b": 3.898, "c": 7.123, "beta": 107.66}, "sites": [["Y", "2m", 0.2382, 0, 0.7762], ["Y", "2n", 0.2369, 0.5, 0.2312], ["Co", "1a", 0, 0, 0], ["Se", "1f", 0, 0.5, 0.5], ["Se", "1g", 0.5, 0, 0.5], ["S", "1e", 0.5, 0.5, 0]], "relaxed_in": "r²SCAN", "before_relaxation": {"source": "a calculated one from the Alexandria database", "space_group": "P2/m", "cell": {"a": 7.025, "b": 3.924, "c": 7.088, "beta": 108.27}, "sites": [["Y", "2m", 0.245, 0, 0.7729], ["Y", "2n", 0.2298, 0.5, 0.2221], ["Co", "1a", 0, 0, 0], ["Se", "1f", 0, 0.5, 0.5], ["Se", "1g", 0.5, 0, 0.5], ["S", "1e", 0.5, 0.5, 0]]}}, "values": {"formation_energy_eV_per_atom": -1.581, "energy_above_hull_meV_per_atom": 55, "cohesive_energy_eV_per_atom": 5.23, "band_gap_eV": 0.0, "states_at_fermi_level_per_eV_per_atom": 0.23, "unenhanced_sommerfeld_coefficient_mJ_per_K2_per_mol_of_atoms": 0.54, "density_g_per_cm3": 5.39, "volume_Å3_per_atom": 23.27, "magnetic_order": "antiferromagnetic", "kind_of_order_is_decided_in_this_method": true, "net_moment_μB_per_formula_unit": 0.0, "dimensions_of_bonding": 3, "is_polar": false, "nearest_neighbours_Å": {"Y–Co": 2.64, "Y–S": 2.82, "Y–Se": 2.9}, "neighbours": {"Y1": "1 Co at 2.64 Å, 2 S at 2.82 Å and 3 Se (2 at 2.91 and 1 at 3.08 Å)", "Y2": "2 Co at 2.76 Å, 1 S at 2.83 Å and 3 Se (1 at 2.90 and 2 at 2.96 Å)", "Co": "6 Y (2 at 2.64 and 4 at 2.76 Å) [octahedron]", "Se1": "6 Y (2 at 2.90 and 4 at 2.91 Å)", "Se2": "6 Y (4 at 2.96 and 2 at 3.08 Å)", "S": "6 Y (4 at 2.82 and 2 at 2.83 Å)"}, "shortest_distances_of_other_pairs_Å": {"Y–Y": 3.78, "Co–Co": 3.9}, "lowest_mixture_of_other_formulas": [{"formula": "Y6CoSe5", "space_group": "C2/m", "share_of_atoms": 0.6, "formation_energy_eV_per_atom": -1.747, "structure_is_from": "Alexandria"}, {"formula": "Y2CoS", "space_group": "Cmcm", "share_of_atoms": 0.25, "formation_energy_eV_per_atom": -1.203, "structure_is_from": "Alexandria"}, {"formula": "Y6CoS5", "space_group": "C2/m", "share_of_atoms": 0.15, "formation_energy_eV_per_atom": -1.911, "structure_is_from": "Alexandria"}], "energy_above_that_mixture_meV_per_atom": 55}, "notes_on_the_results": {"notes": ["Through its 3 Se and 2 S, Y1 shares edges with 8 Y, and corners with 9 Y (Y–S/Se–Y 83 to 180°). Through its 3 Se and 1 S, Y2 shares edges with 5 Y, and corners with 10 Y (Y–S/Se–Y 82 to 180°). That count leaves out Co.", "The formation energy is relative to hcp Y (ferromagnetic in r²SCAN, unlike the real metal; the moments lower that metal by about 40 meV per Y atom), ferromagnetic fcc Co (lower in r²SCAN than its usual form), trigonal Se and orthorhombic S₈.", "Against the structure on which the magnetic orders were first compared, the lowest one's relaxation strains the crystal by up to 1.8% and shifts atoms by up to 0.13 Å.", "It has no gap, as the valence and conduction bands overlap, by at least 0.67 eV."]}, "run_times": {"relaxation_and_ground_state": ["The learned potential PET-OMat, first guess at the structure, which DFT may not use (8 atoms): 9 s on 4 vCPUs (AMD EPYC).", "r²SCAN single point, 9 runs (8 atoms): from 15 s (160 k-points, light settings) to 37 s (160 k-points, spin-polarised, light settings) on 4 vCPUs (AMD EPYC), summing to 4.2 min.", "r²SCAN single point, 15 runs (spin-polarised): from 13 s (8 atoms, 180 k-points, light settings) to 47 s (32 atoms, 40 k-points, light settings) on 16 vCPUs (AMD EPYC), summing to 6.3 min.", "r²SCAN relaxation, 4 runs (spin-polarised): from 55 s (8 atoms, 240 k-points, 8 steps) to 3.1 min (32 atoms, 60 k-points, 6 steps) on 16 vCPUs (AMD EPYC), summing to 6.7 min.", "r²SCAN single point with band energies, 3 runs (16 atoms, 240 k-points, spin-polarised): from 44 s (bands at 25 k-points) to 71 s (bands at 180 k-points) on 16 vCPUs (AMD EPYC), summing to 2.7 min.", "Together these used 4.5 vCPU-hours."]}}